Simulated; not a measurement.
{"material": "amorphous Zr₆₂Ti₃₈ oxide", "nominal_atomic_percent": {"O": 66.67, "Ti": 12.67, "Zr": 20.67}, "how_its_cells_were_made": "The learned potential PET-MAD-S 1.6 cooled 6 melts of about 102 atoms (starting temperature 3600 to 4300 K) at 78 to 94 K/ps, with its pressure corrected to DFT's, to 45% of their starting temperature, and then to 300 K in a few ps. VASP, in r²SCAN+rVV10 without spin, then relaxed each glass's atoms and volume at 0 K. Springs kept the hot anions from pairing. So fast a quench leaves more disorder than a real glass has, and the composition may really crystallise or unmix.", "cell": "Number 2 of 6. One cell's values scatter about the glass's.", "atoms_in_the_cell": {"O": 68, "Ti": 13, "Zr": 21}, "structure": {"method": "A learned potential's quench, last relaxed in r²SCAN+rVV10 by our DFT code.", "cubic_cell_side_angstrom": 10.606, "positions_angstrom": {"O": [[9.58, 3.94, 0.26], [6.78, 0.89, 0.91], [9.68, 2.27, 8.99], [6.71, 5.01, 7.85], [4.87, 3.44, 4.21], [5.59, 1.25, 3.23], [0.83, 0.33, 8.61], [2.69, 1.61, 7.45], [10.53, 0.12, 3.89], [6.57, 5.46, 4.28], [4.06, 9.63, 7.81], [8.47, 3.56, 6.8], [9.23, 8.36, 3.91], [7.25, 3.37, 10.0], [3.99, 10.01, 2.81], [8.96, 8.78, 8.83], [0.31, 4.32, 8.31], [2.79, 3.8, 8.72], [3.93, 1.85, 0.91], [2.14, 4.97, 0.2], [4.78, 3.88, 10.07], [9.02, 6.26, 7.7], [0.4, 6.74, 9.53], [5.25, 6.94, 7.45], [1.29, 5.3, 3.86], [3.59, 4.08, 2.02], [3.58, 9.31, 0.02], [3.77, 5.98, 3.81], [7.54, 2.65, 4.66], [5.6, 2.44, 6.82], [8.26, 3.86, 2.49], [3.91, 6.64, 9.45], [3.17, 7.39, 1.58], [1.94, 10.05, 5.84], [8.27, 0.72, 6.21], [5.07, 1.22, 9.24], [9.31, 5.41, 4.61], [2.71, 1.9, 3.83], [3.44, 7.69, 5.87], [1.4, 2.36, 10.11], [10.3, 2.83, 4.24], [5.69, 5.99, 1.55], [0.45, 8.67, 1.26], [9.85, 9.34, 6.5], [0.37, 6.02, 1.66], [7.44, 0.48, 8.74], [4.42, 0.52, 5.69], [6.0, 3.28, 1.79], [5.89, 9.09, 4.32], [2.07, 8.68, 3.63], [10.58, 1.78, 6.78], [7.72, 7.46, 5.72], [9.43, 1.64, 1.97], [4.43, 4.59, 6.34], [0.72, 7.14, 5.89], [6.34, 8.27, 9.51], [8.54, 6.25, 2.17], [0.9, 3.18, 2.01], [7.8, 10.52, 3.27], [1.8, 8.53, 8.08], [8.18, 6.01, 10.11], [9.42, 0.3, 10.54], [2.05, 3.79, 5.97], [2.51, 6.06, 7.59], [6.71, 9.34, 6.93], [8.55, 8.74, 1.08], [1.18, 0.52, 1.75], [6.08, 9.0, 1.31]], "Ti": [[10.22, 2.21, 0.24], [8.21, 6.61, 4.1], [5.91, 10.05, 2.76], [2.23, 10.34, 7.62], [5.13, 5.05, 3.14], [4.2, 2.31, 2.68], [5.83, 2.23, 10.49], [9.2, 2.31, 5.67], [0.9, 1.76, 3.18], [1.6, 5.37, 9.07], [1.12, 2.47, 8.18], [3.04, 3.33, 0.04], [3.58, 7.8, 7.75]], "Zr": [[7.44, 9.8, 10.35], [7.35, 4.83, 0.98], [2.37, 9.39, 1.57], [10.44, 7.68, 7.7], [3.62, 2.58, 5.81], [6.56, 3.98, 5.89], [9.76, 10.16, 1.95], [8.76, 4.36, 8.76], [0.47, 8.9, 4.8], [7.49, 2.02, 2.72], [2.39, 5.73, 5.5], [2.32, 5.71, 2.16], [7.18, 7.38, 7.79], [4.78, 7.75, 0.33], [3.73, 9.42, 4.8], [9.39, 0.3, 8.1], [5.68, 0.45, 7.48], [9.72, 7.16, 0.57], [7.87, 9.51, 5.21], [4.65, 5.04, 8.3], [10.12, 4.57, 2.87]]}}, "density": {"method": "The volume that VASP's r²SCAN+rVV10 gave after the learned potential's quench.", "known_error": "It was 4% from the measured density (root mean square) in 45 oxide glasses and dense films.", "g_per_cm3": 5.05}, "thermal_conductivity": {"method": "Calculated by the harmonic theory of Allen and Feldman, in r²SCAN+rVV10 without spin, by our plane-wave PAW DFT code. That relaxed the cell's atoms again at its volume, to 0.003 eV/Å, and found its force constants by perturbation theory, at 500 eV and Γ. They were interpolated to 4×4×4 wavevectors, with the long-ranged forces of the Born charges. A mode's diffusivity sums its couplings to the others by the heat flux, and we gave that sum's delta function a Gaussian's standard deviation of 1.2 meV, which is four spacings of the lower half of the modes. The modes have Bose–Einstein statistics, and the structure is frozen at every temperature. Anharmonicity, the long free paths of sound waves, any electrons' heat and a film's interfaces are left out.", "known_error": "It usually reads low, and it failed its check on films. For about 55 bulk oxide glasses at room temperature, it gave a median 0.8 of the measured value, and 0.65 to 1.1 for eight in ten. About a quarter of those were measured as diffusivities, which we multiplied by our own heat capacities. For 19 oxide and nitride films the median was 0.8 too, but that range was 0.5 to 1.6, and it predicted the changes between one laboratory's films no better than assuming none. In–Zn and In–Ga–Zn oxides read 0.45 to 0.75, and no oxide of Hf or Zr could be checked. Other temperatures are nearly unchecked, and the cold values can be much lower still, as Si₃N₄'s was at 100 K.", "at_300_k_w_per_m_k": 1.1, "along_x_y_and_z_at_300_k_w_per_m_k": [1.15, 1.07, 1.08], "by_temperature_w_per_m_k": {"100 K": 0.502, "150 K": 0.732, "200 K": 0.898, "250 K": 1.02, "300 K": 1.1, "400 K": 1.2, "500 K": 1.25, "600 K": 1.29}}, "dielectric_response": {"method": "Perturbation theory in r²SCAN+rVV10 by our DFT code, on a shifted 2×2×2 mesh, with the ions' part from the harmonic modes at Γ. One soft mode can dominate that part in a cell.", "known_error": "These weren't themselves checked against measurements. In 356 oxide cells both constants were a median 2% above those of a method in VASP, whose static constant erred by about 25% against measured oxides. That one was 1.6 to 1.8 times too high for five of nine films with much La or Zr, and only 0.4 to 0.6 of the four highest measured constants, those of Nb₂O₅, SrTa₂O₆, LaLuO₃ and a bismuth borate.", "electronic_dielectric_constant": 5.16, "static_dielectric_constant": 25.3, "mean_born_charges_e": {"O": -2.6, "Ti": 4.95, "Zr": 5.37}}, "run_times": ["r²SCAN+rVV10 relaxation, perturbation theory with a field and Allen–Feldman sums in our DFT code (102 atoms): 588 s on 16 vCPUs (AMD EPYC)."]}